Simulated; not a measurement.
{"property": "binding energies and charge levels of a defect pair", "host": "monoclinic HfO₂", "formula": "HfO2", "space_group": "P2_1/c", "defect": "Nb on a site of Hf next to Si on a site of Hf", "symbol": "Nb_Hf–Si_Hf", "method": "The defects' values and the gaps are calculated by DFT, and not measured. The main ones are the hybrid HSE06's, with PBE0's and r²SCAN's beside them where those were obtained. The program is the DFT code, a plane-wave PAW code, at 420 eV, with one mean-value k-point in each supercell. In every functional the cell is held at r²SCAN's lattice, and the host's sites and the distances between them are r²SCAN's. At each charge r²SCAN relaxed many starts in the small cell (sites, bonds made or broken, spins and random moves), and the best of those in the main cell. HSE06 then relaxed the best few at the charges that might be stable, with further starts where a carrier might settle on one atom. PBE0, whose gap is wider, relaxed HSE06's lowest states again. Charged cells have Kumagai and Oba's correction (Phys. Rev. B 89, 195205), by our own code, with the static permittivity. Band edges are the perfect crystal's in the same functional, a hybrid's from a coarse mesh plus r²SCAN's change to a fine one, and they aren't shifted to the measured gap. As a check of the size, r²SCAN's lowest structures were relaxed again in the large cell. There is no spin–orbit coupling, dispersion term or vibrational energy. Each run's spin is collinear and fixed. Open shells with no net spin were tried only on dangling bonds in a covalent crystal, or where some moments had turned over by themselves. Holes on separate anions were mostly tried only with parallel spins, so their net spin is undecided.", "known_error": "Against 60 measured levels of pairs, most of them in Si and none a deep one in an oxide, this method's HSE06 missed by 0.09 eV on average and by at most 0.42, so close levels or spins may be in the wrong order, and 14 of the 60 came out metastable or at or beyond a band's edge. Against 18 measured binding energies HSE06 missed by 0.21 eV on average and by at most 0.74, nearly always binding too strongly. Other functionals' values weren't checked against measurements. Levels in wide-gap oxides and nitrides are probably less sure, since they move with the share of exact exchange. The large cell moved about 95% of r²SCAN's levels and bindings by 0.09 eV or less, though it tends to move a layered host's further. Searching 61 defects again, with three times the random moves, found a lower state in HSE06 for 5 of them, by 0.2 to 0.5 eV, and at 7 of 183 stable charges.", "definitions": "The two parts are nearest neighbours of their kinds of site, and an interstitial lies beside its partner or on an atom beside it. A binding energy is the separate parts' energy less the pair's, so it's positive where they attract. At a fixed charge the parts share it in the cheapest way that their counted states allow, which may leave a hole (h⁺) or an electron (e⁻) to the crystal. At a given Fermi level each has its own stable charge, and electrons come and go at that level. A neutral defect is the lowest of its neutral state and its charged ones with their carriers given to the crystal, at the band's edge or self-trapped. Each charge has the lowest sites, shape and spin that were found for it, so a level may join states on unlike sites. Levels are thermodynamic. Stable charges, structures and unlabelled values are HSE06's. A level at or just beyond an edge is of a localised state, and may lie inside the real gap, above all where HSE06's is too narrow. Another functional's values are for the same charges, from its own valence band, and may lie outside its own gap. They're left out where no such state was obtained in it, or its lowest isn't counted. A state isn't counted if a carrier has over 30% of its weight spread on the far half of the atoms, so shallow, hydrogen-like levels are missing, and such a donor or acceptor shows as charged across the gap. Nor is one in which the host breaks down at an extreme charge, by joining its anions with more holes than the parts bring or by further atoms leaving their sites, though most that have a milder charge's shape do count, as do most pairs with v_O at +2. Such states weren't searched in full. A state's energy is its cell's less the perfect cell's, with its electrons exchanged at the valence band's top and no reservoir for its atoms. Its nearest atoms are in Å from its middle. An atom's moment is the spin in its share of the cell, which can be a neighbour's dangling bond's. A small v is a vacancy.", "notes_with_values_in_HSE06_unless_they_name_another_method": ["Some of these results are doubtful; see the notes after them."], "band_gap_eV": {"HSE06": 5.69, "PBE0": 6.45, "r2SCAN": 4.59}, "binding_energies": {"at_fixed_charge": [{"reaction": "Nb_Hf(+1) + Si_Hf(+1) → Nb_Hf–Si_Hf(+2)", "binding_eV": {"HSE06": 0.15, "PBE0": 0.15, "r2SCAN": 0.12, "r2SCAN_in_the_large_cell": 0.13}}, {"reaction": "Nb_Hf(+1) + Si_Hf(0) → Nb_Hf–Si_Hf(+1)", "binding_eV": {"HSE06": 0.38, "PBE0": 0.38, "r2SCAN": 0.36, "r2SCAN_in_the_large_cell": 0.35}}, {"reaction": "Nb_Hf(0) + Si_Hf(0) → Nb_Hf–Si_Hf(0)", "binding_eV": {"HSE06": 0.06, "PBE0": 0.06, "r2SCAN": 0.08, "r2SCAN_in_the_large_cell": 0.08}}, {"reaction": "Nb_Hf(-1) + Si_Hf(0) → Nb_Hf–Si_Hf(-1)", "binding_eV": {"HSE06": 0.18, "PBE0": 0.17, "r2SCAN": 0.2, "r2SCAN_in_the_large_cell": 0.18}}, {"reaction": "Nb_Hf(-1) + Si_Hf(-1) → Nb_Hf–Si_Hf(-2)", "binding_eV": {"HSE06": 0.0, "PBE0": 0.01, "r2SCAN": 0.01, "r2SCAN_in_the_large_cell": -0.03}}, {"reaction": "Nb_Hf(-1) + Si_Hf(-2) → Nb_Hf–Si_Hf(-3)", "binding_eV": {"HSE06": -0.23, "PBE0": -0.23, "r2SCAN": -0.18, "r2SCAN_in_the_large_cell": -0.22}}], "by_fermi_level_in_HSE06": [{"fermi_level": "the host's own trapped hole's", "reaction": "Nb_Hf(+1) + Si_Hf(+1) → Nb_Hf–Si_Hf(+2)", "doubt": "Undecided, since in HSE06 it would move by +1.1 eV with the rearranged states that aren't counted.", "binding_eV": {"HSE06": 0.15}}, {"fermi_level": "mid-gap", "reaction": "Nb_Hf(+1) + Si_Hf(0) → Nb_Hf–Si_Hf(+1)", "binding_eV": {"HSE06": 0.38}}, {"fermi_level": "the conduction band's bottom", "reaction": "Nb_Hf(-1) + Si_Hf(-2) → Nb_Hf–Si_Hf(-3)", "binding_eV": {"HSE06": -0.23}}], "between_neutral_defects_in_HSE06": {"binding_eV": {"HSE06": 0.06}, "with_their_carriers_in_the_crystal": []}}, "stable_charges_in_HSE06": [2, 1, 0, -1, -2, -3], "charge_transition_levels": [{"transition": "(+2/+1)", "above_valence_band_eV": {"HSE06": 0.47, "PBE0": 0.85, "r2SCAN": -0.13, "r2SCAN_in_the_large_cell": -0.13}, "below_conduction_band_in_HSE06_eV": 5.22}, {"transition": "(+1/0)", "above_valence_band_eV": {"HSE06": 4.06, "PBE0": 4.45, "r2SCAN": 3.44, "r2SCAN_in_the_large_cell": 3.42}, "below_conduction_band_in_HSE06_eV": 1.62}, {"transition": "(0/-1)", "above_valence_band_eV": {"HSE06": 4.4, "PBE0": 4.79, "r2SCAN": 3.64, "r2SCAN_in_the_large_cell": 3.65}, "below_conduction_band_in_HSE06_eV": 1.29}, {"transition": "(-1/-2)", "above_valence_band_eV": {"HSE06": 4.88, "PBE0": 5.26, "r2SCAN": 4.07, "r2SCAN_in_the_large_cell": 4.14}, "below_conduction_band_in_HSE06_eV": 0.81}, {"transition": "(-2/-3)", "above_valence_band_eV": {"HSE06": 5.23, "PBE0": 5.63, "r2SCAN": 4.52, "r2SCAN_in_the_large_cell": 4.52}, "below_conduction_band_in_HSE06_eV": 0.46}], "parts_alone": {"Nb_Hf": {"stable_charges_in_HSE06": [1, 0, -1], "charge_transition_levels": [{"transition": "(+1/0)", "above_valence_band_eV": {"HSE06": 3.75, "PBE0": 4.13, "r2SCAN": 3.15, "r2SCAN_in_the_large_cell": 3.15}, "below_conduction_band_in_HSE06_eV": 1.94}, {"transition": "(0/-1)", "above_valence_band_eV": {"HSE06": 4.51, "PBE0": 4.9, "r2SCAN": 3.76, "r2SCAN_in_the_large_cell": 3.76}, "below_conduction_band_in_HSE06_eV": 1.17}]}, "Si_Hf": {"stable_charges_in_HSE06": [1, 0, -1, -2], "charge_transition_levels": [{"transition": "(+1/0)", "above_valence_band_eV": {"HSE06": 0.7, "PBE0": 1.07, "r2SCAN": 0.11, "r2SCAN_in_the_large_cell": 0.09}, "below_conduction_band_in_HSE06_eV": 4.99}, {"transition": "(0/-1)", "above_valence_band_eV": {"HSE06": 4.7, "PBE0": 5.1, "r2SCAN": 3.89, "r2SCAN_in_the_large_cell": 3.93}, "below_conduction_band_in_HSE06_eV": 0.98}, {"transition": "(-1/-2)", "above_valence_band_eV": {"HSE06": 4.99, "PBE0": 5.39, "r2SCAN": 4.33, "r2SCAN_in_the_large_cell": 4.33}, "below_conduction_band_in_HSE06_eV": 0.69}]}}, "states": [{"method": "HSE06", "charge": 2, "stable_for_fermi_levels_eV": [0.0, 0.47], "net_spin_μB": 1, "structure": "One Si lies 0.54 Å from a 7-fold site of Hf, with 4 O at 1.63 to 1.69 Å. One Nb lies on a 7-fold site of Hf, with 7 O at 1.91 to 2.21 Å. Those two atoms are 3.85 Å apart. Of the host's other atoms, these have drawn apart: Hf–O from 2.24 to 3.06 Å. Its largest moments, in μB, are 0.66 on O and 0.27 on O.", "energy_eV": {"HSE06": 26256.103}, "of_which_Kumagai_Oba_correction_eV": -0.221, "nearest_atoms": ["Si 1.41 -1.30 0.17", "Nb -1.41 1.30 -0.17", "O 2.62 -2.37 0.40", "O 1.98 0.05 -0.57", "O 0.32 -2.05 -0.86", "O 1.45 -0.77 1.77", "O -2.51 2.73 0.46", "O -0.92 -0.01 1.14", "O -3.04 0.25 -0.49", "O 0.15 2.33 -1.15", "O -2.08 1.89 -2.09", "O -0.49 -0.10 -1.58", "O -0.23 2.35 1.38", "O -0.35 -3.00 1.48", "Hf 3.34 -1.78 2.38"], "next_state_found": {"method": "HSE06", "higher_by_eV": {"HSE06": 0.05}, "net_spin_μB": 1, "structure": "One Nb lies on a 7-fold site of Hf, with 7 O at 1.92 to 2.19 Å. One Si lies 0.47 Å from a 7-fold site of Hf, with 5 O at 1.66 to 1.83 Å. Those two atoms are 3.89 Å apart. Of the host's other atoms, these have drawn apart: Hf–O from 2.05 to 3.03 Å. Its largest moments, in μB, are 0.50 on O and 0.46 on O."}}, {"method": "HSE06", "charge": 1, "stable_for_fermi_levels_eV": [0.47, 4.06], "net_spin_μB": 0, "structure": "One Si lies 0.53 Å from a 7-fold site of Hf, with 4 O at 1.64 to 1.72 Å. One Nb lies on a 7-fold site of Hf, with 7 O at 1.92 to 2.24 Å. Those two atoms are 3.82 Å apart.", "energy_eV": {"HSE06": 26256.571}, "of_which_Kumagai_Oba_correction_eV": -0.202, "nearest_atoms": ["Si 1.37 -1.32 0.18", "Nb -1.37 1.32 -0.18", "O 2.63 -2.33 0.47", "O 1.96 0.04 -0.55", "O 0.35 -2.22 -0.82", "O 1.41 -0.73 1.79", "O -0.96 0.05 1.20", "O -2.50 2.78 0.51", "O -3.04 0.31 -0.46", "O -0.51 0.09 -1.55", "O 0.14 2.47 -1.12", "O -2.19 2.10 -2.02", "O -0.22 2.41 1.41", "O -0.37 -2.90 1.56"], "next_state_found": {"method": "HSE06", "higher_by_eV": {"HSE06": 0.09}, "net_spin_μB": 0, "structure": "One Si lies 0.53 Å from a 7-fold site of Hf, with 4 O at 1.64 to 1.72 Å. One Nb lies on a 7-fold site of Hf, with 7 O at 1.91 to 2.28 Å. Those two atoms are 4.12 Å apart."}}, {"method": "HSE06", "charge": 0, "stable_for_fermi_levels_eV": [4.06, 4.4], "net_spin_μB": 1, "structure": "One Si lies 0.53 Å from a 7-fold site of Hf, with 4 O at 1.64 to 1.71 Å. One Nb lies on a 7-fold site of Hf, with 7 O at 2.00 to 2.27 Å. Those two atoms are 3.81 Å apart. Its largest moments, in μB, are 0.75 on Nb.", "energy_eV": {"HSE06": 26260.636}, "of_which_Kumagai_Oba_correction_eV": 0, "nearest_atoms": ["Si 1.36 -1.32 0.18", "Nb -1.36 1.32 -0.18", "O 2.62 -2.32 0.48", "O 1.96 0.04 -0.55", "O 0.34 -2.24 -0.80", "O 1.41 -0.72 1.79", "O -0.99 0.04 1.31", "O -3.11 0.26 -0.48", "O -2.55 2.83 0.57", "O -0.48 0.07 -1.58", "O -2.19 2.09 -2.02", "O 0.21 2.50 -1.19", "O -0.21 2.43 1.43", "O -0.38 -2.90 1.58"], "next_state_found": {"method": "HSE06", "higher_by_eV": {"HSE06": 0.05}, "net_spin_μB": 1, "structure": "One Si lies 0.52 Å from a 7-fold site of Hf, with 4 O at 1.64 to 1.72 Å. One Nb lies on a 7-fold site of Hf, with 7 O at 2.02 to 2.26 Å. Those two atoms are 4.13 Å apart. Its largest moments, in μB, are 0.74 on Nb."}}, {"method": "HSE06", "charge": -1, "stable_for_fermi_levels_eV": [4.4, 4.88], "net_spin_μB": 2, "structure": "One Nb lies on a 7-fold site of Hf, with 7 O at 2.10 to 2.31 Å. One Si lies 0.56 Å from a 7-fold site of Hf, with 5 O at 1.69 to 1.85 Å. Those two atoms are 3.26 Å apart. Its largest moments, in μB, are 1.45 on Nb.", "energy_eV": {"HSE06": 26265.037}, "of_which_Kumagai_Oba_correction_eV": 0.365, "nearest_atoms": ["Nb 1.40 0.24 -0.80", "Si -1.40 -0.24 0.80", "O -1.97 -0.82 -0.68", "O -2.78 0.82 0.96", "O -2.12 -1.46 1.86", "O 0.11 -1.22 0.45", "O -0.35 1.18 0.23", "O 2.23 0.92 1.00", "O 3.19 -0.87 -0.58", "O 2.70 1.73 -1.63", "O 0.84 -1.28 -2.32", "O 0.32 1.28 -2.50", "O -0.45 1.30 2.84", "Hf -3.70 0.28 -0.95"], "next_state_found": {"method": "HSE06", "higher_by_eV": {"HSE06": 0.11}, "net_spin_μB": 2, "structure": "One Si lies 0.54 Å from a 7-fold site of Hf, with 4 O at 1.64 to 1.72 Å. One Nb lies on a 7-fold site of Hf, with 7 O at 2.11 to 2.39 Å. Those two atoms are 3.63 Å apart. Its largest moments, in μB, are 1.47 on Nb."}}, {"method": "HSE06", "charge": -2, "stable_for_fermi_levels_eV": [4.88, 5.23], "net_spin_μB": 1, "structure": "One Nb lies on a 7-fold site of Hf, with 7 O at 2.09 to 2.30 Å. One Si lies 0.63 Å from a 7-fold site of Hf, with 3 O at 1.64 to 1.70 Å. Those two atoms are 3.70 Å apart. Its largest moments, in μB, are 1.48 on Nb and -0.59 on Si. With opposed moments it may be a broken-symmetry stand-in, in which case the true spin state and the gaps to other spins may differ.", "energy_eV": {"HSE06": 26269.912}, "of_which_Kumagai_Oba_correction_eV": 0.883, "nearest_atoms": ["Nb -1.18 -1.39 0.33", "Si 1.18 1.39 -0.33", "O -0.02 0.26 -0.43", "O 0.57 2.67 0.55", "O 0.96 1.93 -1.93", "O 0.59 -2.47 0.57", "O -0.41 -0.71 2.19", "O -2.79 -0.23 1.32", "O -1.81 -2.90 -1.17", "O -2.25 -2.97 1.49", "O -2.31 -0.33 -1.36", "O 3.45 2.44 -1.27", "O 2.94 -0.44 -1.41", "O 2.47 -0.36 1.39", "O 2.99 2.38 1.63", "Hf -0.78 0.74 -2.35"], "next_state_found": {"method": "HSE06", "higher_by_eV": {"HSE06": 0.03}, "net_spin_μB": 1, "structure": "One Nb lies on a 7-fold site of Hf, with 7 O at 2.12 to 2.24 Å. One Si lies 0.62 Å from a 7-fold site of Hf, with 3 O at 1.67 to 1.68 Å. Those two atoms are 3.33 Å apart. Its largest moments, in μB, are 1.46 on Nb and -0.58 on Si. With opposed moments it may be a broken-symmetry stand-in, in which case the true spin state and the gaps to other spins may differ."}}, {"method": "HSE06", "charge": -3, "stable_for_fermi_levels_eV": [5.23, 5.69], "net_spin_μB": 2, "structure": "One Nb lies on a 7-fold site of Hf, with 7 O at 2.10 to 2.25 Å. One Si lies 0.51 Å from a 7-fold site of Hf, with 3 O at 1.77 to 1.80 Å. Those two atoms are 2.96 Å apart. Its largest moments, in μB, are 1.46 on Nb.", "energy_eV": {"HSE06": 26275.14}, "of_which_Kumagai_Oba_correction_eV": 1.616, "nearest_atoms": ["Nb -1.04 0.27 -1.02", "Si 1.04 -0.27 1.02", "O 0.28 -1.63 1.87", "O -0.36 0.80 0.90", "O 0.70 -0.90 -0.63", "O 0.25 1.82 -1.74", "O -1.62 -1.23 -2.50", "O -2.64 1.43 0.00", "O -2.12 1.35 -2.67", "O -2.09 -1.32 0.18", "O 3.32 -1.43 -0.03", "O 2.30 1.49 2.77", "O 2.80 1.57 -0.15", "O 2.79 -1.35 2.98"], "next_state_found": {"method": "HSE06", "higher_by_eV": {"HSE06": 0.06}, "net_spin_μB": 2, "structure": "One Nb lies on a 7-fold site of Hf, with 7 O at 2.12 to 2.25 Å. One Si lies 0.51 Å from a 7-fold site of Hf, with 3 O at 1.77 to 1.79 Å. Those two atoms are 3.34 Å apart. Its largest moments, in μB, are 1.46 on Nb."}}, {"method": "HSE06", "charge": -4, "stable_for_fermi_levels_eV": null, "net_spin_μB": 1, "structure": "One Nb lies on a 7-fold site of Hf, with 7 O at 2.07 to 2.27 Å. One Si lies 0.55 Å from a 7-fold site of Hf, with 3 O at 1.77 Å. Those two atoms are 2.98 Å apart. Its largest moments, in μB, are 0.93 on Nb.", "energy_eV": {"HSE06": 26281.176}, "of_which_Kumagai_Oba_correction_eV": 2.434}, {"method": "HSE06", "charge": -5, "stable_for_fermi_levels_eV": null, "net_spin_μB": 2, "structure": "One Nb lies on a 7-fold site of Hf, with 7 O at 2.08 to 2.28 Å. One Si lies between the sites, with 2 O at 1.69 to 1.70 Å and 2 Hf at 2.69 to 2.75 Å. A 7-fold site of Hf is empty, 4.02 Å from the Nb and 1.75 Å from the Si. Those two atoms are 3.22 Å apart. Its largest moments, in μB, are 1.45 on Nb.", "energy_eV": {"HSE06": 26287.292}, "of_which_Kumagai_Oba_correction_eV": 3.395}], "search": {"charges_tried": [-5, -4, -3, -2, -1, 0, 1, 2, 3], "r2SCAN_relaxations_in_the_small_cell": 544, "r2SCAN_relaxations_in_the_main_cell": 73, "HSE06_relaxations": 42}, "host_crystal": {"lattice": "relaxed in r²SCAN", "primitive_cell_Å": ["5.1140 0.0000 -0.0063", "0.0000 5.1815 0.0000", "-0.8642 0.0000 5.2243"], "atoms_Å": ["Hf 0.8923 0.2168 1.5230", "Hf 3.3574 4.9648 3.6950", "Hf 3.7896 2.8075 1.0828", "Hf 0.4602 2.3740 4.1351", "O -0.1845 3.8465 2.7241", "O 4.4343 1.3350 2.4938", "O 4.0022 1.2557 5.1060", "O 0.2476 3.9258 0.1120", "O 1.6318 0.8613 3.4243", "O 2.6180 4.3202 1.7937", "O 2.1859 3.4521 4.4058", "O 2.0639 1.7294 0.8121"], "static_permittivity_in_r2SCAN_xx_yy_zz": [19.8, 18.3, 15.0], "supercells": {"small": {"atoms": 96, "nearest_image_Å": 10.6}, "main": {"atoms": 144, "nearest_image_Å": 12.4, "matrix": [[-1, 2, -1], [1, 2, 1], [2, -1, -1]], "k_point": [0.23, -0.23, -0.208]}, "large": {"atoms": 288, "nearest_image_Å": 15.9}}}, "notes_on_the_results": {"notes_with_values_in_HSE06_unless_they_name_another_method": ["Nb_Hf–Si_Hf(+3) has a state in which atoms of the host have joined or left their sites to take the further holes, which isn't counted. It would lie under the less positive charges for a Fermi level below 0.84 eV.", "Si_Hf(-2) has more electrons than such parts usually hold, near the conduction band, so some may be the host's own.", "In HSE06 the host traps a hole by itself, 0.10 eV from the band's edge, so a further one that a defect holds no more than 0.05 eV deeper isn't counted."]}, "run_times": ["search of many r²SCAN relaxations, four at a time, in the small cell, 12 runs (96 atoms): 1,772 to 4,540 s each on 16 vCPUs (AMD EPYC, Intel Xeon).", "r²SCAN relaxation, in the main cell, 75 runs: 79 to 941 s each on 8 vCPUs (AMD EPYC, Intel Xeon).", "HSE06 band edges, in the primitive cell (12 atoms): 17 s on 32 vCPUs (AMD EPYC).", "r²SCAN band edges, in the primitive cell, 2 runs (12 atoms): 8 to 42 s each on 32 vCPUs (AMD EPYC).", "HSE06 relaxation, in the main cell, 43 runs: 7 to 34 s each on one H100.", "r²SCAN relaxation, in the large cell: 94 s on 32 vCPUs (AMD EPYC).", "r²SCAN relaxation, in the large cell, 6 runs: 7 to 14 s each on one H100.", "PBE0 relaxation, in the main cell, 7 runs: 6 to 16 s each on one H100.", "PBE0 band edges, in the primitive cell (12 atoms): 15 s on 32 vCPUs (AMD EPYC)."]}